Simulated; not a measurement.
{"stack": "Si₀.₇₅Ge₀.₂₅ on Si(001)", "model": "The clean cell has 240 atoms and is 12.2 × 12.2 Å in the plane. It repeats 17 Å of Si₀.₇₅Ge₀.₂₅ and 16 Å of Si, with no vacuum. The cell is a coherent (001) superlattice of 17 Å of Si₀.₇₅Ge₀.₂₅ and 16 Å of Si, with Si's r²SCAN lattice constant in the plane (a = 5.444 Å). The Si₀.₇₅Ge₀.₂₅ is compressed by 0.9%. The alloy is quasi-random, with nearly its mean composition in each plane, and its band edges are those of a small cell that was chosen to match larger random ones'. It was built from the ideal lattices, and r²SCAN relaxed its atoms and, with the alloy ordered, its period.", "method": "Plane-wave PAW DFT, with waves that fade out about a cutoff of 510 eV and end at 561, the one k-point (¼, ¼, ¼) and 0.01 eV of Gaussian smearing. The meta-GGA r²SCAN and the screened hybrid HSE06 each relaxed all the atoms, at a fixed lattice. A layer's band edges are calculated apart, in the same functional on a k-mesh, and lined up by the potential at its inner atoms. They are the bulk material's, and lack a thin layer's confinement, though a monolayer's are those of the lone sheet. A crystal's have r²SCAN's shift from spin–orbit coupling, which nothing else has, and a glass's lie in the tails of its bands. The edges of Si₀.₇₅Ge₀.₂₅ are its own crystal's, with the stack's lattice, over the whole zone and with r²SCAN's shift from spin–orbit coupling. The edges of Si are its own crystal's, with the stack's lattice, over the whole zone and with r²SCAN's shift from spin–orbit coupling.", "known_errors": "Against 7 measured valence offsets of heterojunctions, HSE06 was 0.12 eV off on average (23% of their size). That missed our marks, but beat predicting no change between like cases. This stack's HSE06 barrier for holes from Si₀.₇₅Ge₀.₂₅ into Si, as a mean over its interfaces, is 0.04 eV (21%) over the median of 4 laboratories' measurements. G₀W₀'s edges aren't shown to be better than the hybrids'. It has no vertex terms or vibrations, its gap of Si is 1.41 eV, or 26% over the 1.12 measured at room temperature, and a start from r²SCAN made seven crystals' gaps 6 to 15% narrower.", "band_offsets": [{"at": "interface 1, the (001) interface of Si₀.₇₅Ge₀.₂₅ under Si", "from": "Si₀.₇₅Ge₀.₂₅", "into": "Si", "barrier for holes, eV": {"HSE06": 0.26, "HISS": 0.28, "TASK": 0.25, "r²SCAN": 0.24}, "barrier for electrons, eV": {"HSE06": -0.05, "HISS": -0.05, "TASK": -0.08, "r²SCAN": -0.05}}, {"at": "interface 2, the (001) interface of Si under Si₀.₇₅Ge₀.₂₅", "from": "Si₀.₇₅Ge₀.₂₅", "into": "Si", "barrier for holes, eV": {"HSE06": 0.26, "HISS": 0.28, "TASK": 0.24, "r²SCAN": 0.24}, "barrier for electrons, eV": {"HSE06": -0.04, "HISS": -0.04, "TASK": -0.07, "r²SCAN": -0.05}}], "layers": [{"material": "Si₀.₇₅Ge₀.₂₅", "heights_angstrom": [0.0, 16.6], "bulk_gap_eV": {"HSE06": 0.91, "HISS": 1.17, "TASK": 0.83, "r²SCAN": 0.57}, "the edges' shifts by G₀W₀ from HSE06, in the bulk crystal, eV": {"valence": -0.55, "conduction": -0.29}, "HSE06's slope of an electron's energy along z, eV/nm, by a fit that is drawn towards zero where the sites scatter": 0.0}, {"material": "Si", "heights_angstrom": [16.6, 32.9], "bulk_gap_eV": {"HSE06": 1.13, "HISS": 1.41, "TASK": 1.0, "r²SCAN": 0.76}, "the edges' shifts by G₀W₀ from HSE06, in the bulk crystal, eV": {"valence": -0.55, "conduction": -0.27}, "HSE06's slope of an electron's energy along z, eV/nm, by a fit that is drawn towards zero where the sites scatter": 0.0}], "this_cell's_own_gap_at_its_k_point_eV": {"HSE06": 1.32, "HISS": 1.59, "TASK": 1.25, "r²SCAN": 0.97}, "structure_in_HSE06": {"lattice_angstrom": [[12.174, 0.0, 0.0], [0.0, 12.174, 0.0], [0.0, 0.0, 32.92]], "symbols": ["Si", "Si", "Si", "Ge", "Ge", "Si", "Si", "Ge", "Si", "Si", "Ge", "Si", "Si", "Ge", "Si", "Si", "Si", "Si", "Si", "Si", "Si", "Ge", "Si", "Si", "Si", "Si", "Si", "Ge", "Si", "Si", "Ge", "Si", "Si", "Ge", "Si", "Si", "Ge", "Si", "Si", "Si", "Si", "Ge", "Si", "Si", "Ge", "Si", "Si", "Ge", "Si", "Si", "Si", "Si", "Ge", "Si", "Si", "Si", "Si", "Ge", "Si", "Si", "Si", "Si", "Si", "Si", "Ge", "Si", "Si", "Si", "Si", "Ge", "Si", "Ge", "Ge", "Si", "Si", "Si", "Si", "Ge", "Si", "Si", "Si", "Si", "Si", "Ge", "Si", "Ge", "Si", "Si", "Ge", "Si", "Si", "Si", "Ge", "Si", "Si", "Si", "Si", "Si", "Ge", "Si", "Si", "Si", "Si", "Si", "Ge", "Ge", "Si", "Si", "Si", "Si", "Ge", "Si", "Si", "Si", "Si", "Si", "Si", "Si", "Ge", "Ge", "Si", "Si", "Si", "Si", "Si", "Si", "Si", "Si", "Si", "Si", "Si", "Si", "Si", "Si", "Si", "Si", "Si", "Si", "Si", "Si", "Si", "Si", "Si", "Si", "Si", "Si", "Si", "Si", "Si", "Si", "Si", "Si", "Si", "Si", "Si", "Si", "Si", "Si", "Si", "Si", "Si", "Si", "Si", "Si", "Si", "Si", "Si", "Si", "Si", "Si", "Si", "Si", "Si", "Si", "Si", "Si", "Si", "Si", "Si", "Si", "Si", "Si", "Si", "Si", "Si", "Si", "Si", "Si", "Si", "Si", "Si", "Si", "Si", "Si", "Si", "Si", "Si", "Si", "Si", "Si", "Si", "Si", "Si", "Si", "Si", "Si", "Si", "Si", "Si", "Si", "Si", "Si", "Si", "Si", "Si", "Si", "Si", "Si", "Si", "Si", "Si", "Si", "Si", "Si", "Si", "Si", "Si", "Si", "Si", "Si", "Si", "Si", "Si", "Si", "Si", "Si", "Si", "Si", "Si", "Si"], "positions_angstrom": [[3.04, 3.03, 0.71], [5.47, 7.93, 0.7], [7.91, 12.77, 0.68], [10.34, 5.47, 0.71], [12.8, 10.31, 0.69], [4.27, -0.61, 0.71], [6.68, 4.29, 0.69], [9.12, 9.14, 0.71], [11.56, 1.86, 0.69], [14.0, 6.68, 0.71], [0.01, 0.03, 2.09], [2.41, 4.85, 2.06], [4.86, 9.74, 2.09], [7.31, 2.44, 2.08], [9.75, 7.31, 2.12], [3.66, 1.22, 2.08], [6.11, 6.11, 2.05], [8.47, 10.98, 2.09], [10.97, 3.63, 2.1], [13.4, 8.48, 2.11], [1.87, 0.61, 3.47], [4.25, 5.5, 3.44], [6.67, 10.35, 3.46], [9.16, 3.03, 3.48], [11.58, 7.89, 3.48], [5.47, 1.8, 3.46], [7.91, 6.71, 3.44], [10.3, 11.57, 3.5], [12.78, 4.28, 3.46], [15.21, 9.14, 3.47], [1.21, 2.43, 4.87], [3.61, 7.32, 4.84], [6.09, 12.18, 4.84], [8.53, 4.88, 4.85], [10.97, 9.71, 4.83], [2.47, -1.2, 4.82], [4.87, 3.63, 4.88], [7.29, 8.52, 4.79], [9.72, 1.25, 4.9], [12.18, 6.08, 4.86], [3.03, 3.05, 6.29], [5.48, 7.88, 6.21], [7.89, 12.82, 6.22], [10.38, 5.46, 6.25], [12.79, 10.37, 6.22], [4.26, -0.56, 6.2], [6.71, 4.25, 6.27], [9.13, 9.08, 6.2], [11.53, 1.83, 6.27], [14.0, 6.68, 6.23], [0.0, 0.03, 7.65], [2.43, 4.88, 7.63], [4.88, 9.79, 7.6], [7.3, 2.44, 7.62], [9.72, 7.25, 7.62], [3.66, 1.23, 7.62], [6.08, 6.05, 7.63], [8.54, 10.98, 7.61], [10.96, 3.65, 7.64], [13.38, 8.5, 7.58], [1.83, 0.63, 8.99], [4.26, 5.44, 8.99], [6.71, 10.36, 9.0], [9.13, 3.03, 9.0], [11.55, 7.92, 9.01], [5.48, 1.86, 8.98], [7.9, 6.65, 8.98], [10.38, 11.58, 9.03], [12.79, 4.27, 9.0], [15.18, 9.14, 9.0], [1.25, 2.45, 10.36], [3.66, 7.27, 10.41], [6.12, 12.2, 10.38], [8.48, 4.84, 10.36], [10.95, 9.76, 10.42], [2.37, -1.19, 10.38], [4.87, 3.64, 10.38], [7.32, 8.5, 10.38], [9.73, 1.21, 10.37], [12.2, 6.08, 10.39], [3.04, 3.06, 11.76], [5.5, 7.87, 11.8], [7.95, 12.8, 11.79], [10.32, 5.51, 11.74], [12.78, 10.34, 11.77], [4.22, -0.6, 11.77], [6.69, 4.26, 11.76], [9.14, 9.16, 11.78], [11.59, 1.8, 11.75], [13.98, 6.67, 11.8], [0.01, -0.04, 13.17], [2.45, 4.86, 13.15], [4.88, 9.71, 13.19], [7.32, 2.46, 13.13], [9.7, 7.34, 13.14], [3.61, 1.24, 13.15], [6.1, 6.06, 13.16], [8.53, 10.97, 13.16], [10.96, 3.66, 13.18], [13.41, 8.52, 13.13], [1.83, 0.57, 14.52], [4.26, 5.48, 14.53], [6.73, 10.36, 14.56], [9.09, 3.07, 14.54], [11.55, 7.95, 14.51], [5.48, 1.83, 14.53], [7.9, 6.7, 14.53], [10.35, 11.56, 14.52], [12.82, 4.26, 14.53], [15.19, 9.1, 14.56], [1.23, 2.42, 15.92], [3.66, 7.29, 15.91], [6.08, 12.15, 15.93], [8.51, 4.89, 15.91], [10.94, 9.77, 15.93], [2.43, -1.23, 15.9], [4.87, 3.68, 15.93], [7.31, 8.52, 15.91], [9.72, 1.22, 15.91], [12.19, 6.07, 15.93], [3.08, 3.05, 17.3], [5.48, 7.92, 17.27], [7.88, 12.77, 17.31], [10.32, 5.47, 17.3], [12.78, 10.36, 17.28], [4.25, -0.62, 17.27], [6.7, 4.28, 17.28], [9.13, 9.13, 17.28], [11.56, 1.83, 17.32], [14.04, 6.7, 17.31], [0.0, 0.0, 18.66], [2.45, 4.87, 18.66], [4.87, 9.74, 18.64], [7.3, 2.44, 18.65], [9.74, 7.31, 18.65], [3.66, 1.21, 18.65], [6.09, 6.1, 18.64], [8.51, 10.95, 18.65], [10.95, 3.65, 18.66], [13.4, 8.53, 18.65], [1.83, 0.61, 20.01], [4.27, 5.48, 20.02], [6.69, 10.34, 20.01], [9.12, 3.04, 20.01], [11.57, 7.91, 20.0], [5.48, 1.83, 20.01], [7.91, 6.7, 20.01], [10.34, 11.56, 20.01], [12.78, 4.27, 20.01], [15.22, 9.14, 20.01], [1.22, 2.44, 21.37], [3.65, 7.31, 21.37], [6.09, 12.17, 21.37], [8.52, 4.87, 21.37], [10.96, 9.74, 21.37], [2.44, -1.21, 21.37], [4.87, 3.65, 21.37], [7.3, 8.52, 21.37], [9.74, 1.21, 21.37], [12.17, 6.09, 21.37], [3.04, 3.05, 22.73], [5.48, 7.91, 22.73], [7.91, 12.78, 22.73], [10.35, 5.48, 22.73], [12.78, 10.35, 22.73], [4.26, -0.6, 22.73], [6.7, 4.26, 22.73], [9.13, 9.13, 22.73], [11.56, 1.83, 22.73], [14.0, 6.7, 22.73], [0.0, 0.0, 24.09], [2.43, 4.87, 24.09], [4.87, 9.74, 24.09], [7.3, 2.43, 24.09], [9.74, 7.3, 24.09], [3.65, 1.22, 24.09], [6.09, 6.09, 24.09], [8.52, 10.96, 24.09], [10.96, 3.65, 24.09], [13.39, 8.53, 24.09], [1.82, 0.61, 25.45], [4.26, 5.48, 25.45], [6.69, 10.35, 25.45], [9.13, 3.04, 25.45], [11.56, 7.91, 25.45], [5.48, 1.83, 25.45], [7.91, 6.69, 25.45], [10.35, 11.57, 25.45], [12.78, 4.26, 25.45], [15.22, 9.13, 25.45], [1.22, 2.44, 26.81], [3.65, 7.31, 26.8], [6.08, 12.17, 26.81], [8.52, 4.87, 26.81], [10.96, 9.74, 26.81], [2.43, -1.21, 26.81], [4.87, 3.65, 26.81], [7.31, 8.52, 26.81], [9.74, 1.22, 26.81], [12.17, 6.09, 26.81], [3.04, 3.05, 28.17], [5.48, 7.91, 28.16], [7.91, 12.78, 28.17], [10.34, 5.47, 28.17], [12.78, 10.35, 28.17], [4.26, -0.61, 28.17], [6.69, 4.26, 28.17], [9.13, 9.13, 28.17], [11.57, 1.83, 28.17], [14.0, 6.7, 28.17], [0.0, 0.0, 29.53], [2.44, 4.87, 29.53], [4.87, 9.74, 29.52], [7.3, 2.43, 29.53], [9.73, 7.3, 29.52], [3.65, 1.22, 29.53], [6.08, 6.08, 29.53], [8.52, 10.96, 29.53], [10.96, 3.65, 29.54], [13.39, 8.53, 29.53], [1.83, 0.61, 30.89], [4.26, 5.48, 30.9], [6.69, 10.35, 30.89], [9.12, 3.04, 30.89], [11.56, 7.91, 30.87], [5.47, 1.83, 30.9], [7.9, 6.7, 30.88], [10.35, 11.57, 30.88], [12.79, 4.27, 30.89], [15.23, 9.13, 30.89], [1.22, 2.44, 32.25], [3.65, 7.3, 32.26], [6.09, 12.17, 32.26], [8.49, 4.87, 32.23], [10.95, 9.74, 32.22], [2.47, -1.21, 32.24], [4.86, 3.65, 32.26], [7.27, 8.52, 32.24], [9.74, 1.22, 32.26], [12.19, 6.1, 32.24]]}, "run_times": ["r²SCAN relaxation (240 atoms): 38 s on 16 vCPUs (AMD EPYC).", "r²SCAN single point with a search for lower states in the DFT code (240 atoms): 121 s on 16 vCPUs (AMD EPYC).", "HSE06 relaxation (240 atoms): 15 s on one H200.", "HSE06 single point with a search for lower states in the DFT code (240 atoms): 36 s on one H200.", "HISS single point with a search for lower states in the DFT code (240 atoms): 59 s on one H200.", "TASK single point with a search for lower states in the DFT code (240 atoms): 140 s on 16 vCPUs (AMD EPYC)."]}